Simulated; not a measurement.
{"material": "amorphous AlGaO₃ on monolayer WS₂", "family": "amorphous insulators on monolayer channels", "design": {"channel": "WS2", "host": "Al", "guest": "Ga", "share": 0.5, "nitrogen": 0}, "what": "one periodic stack of amorphous AlGaO₃ and monolayer WS₂, with two interfaces", "formula": "Al27Ga27W12H8O85S24", "method": "A stack is periodic, with one perfect trigonal prismatic sheet of 12 formula units between the two faces of a film of the insulator. The film was melted and quenched alone by the learned potential PET-MAD, with every mass set to 25 u, and four hydrogens on each face, which extra anions balance (two H₂O in an oxide). Restraints kept it within 21 Å, the anions apart, and each hydrogen on an anion near its face. That potential, with D3's dispersion, laid the sheet on the film and set the stack's height. Then r²SCAN+rVV10 relaxed its atoms for up to about eight steps at Γ, and r²SCAN at one other k-point lined up the sheet and the film's middle by the potentials at their atoms. The insulator's edges are medians over 6 cells of the glass alone, which PET-MAD quenched and r²SCAN relaxed. They are from PBE0 with 1/ε∞ of exact exchange, in one snapshot of PET-MAD's zero-point and 300 K vibrations. The sheet is cut from the 2H crystal, as r²SCAN+rVV10 relaxes that. Its edges are the free sheet's in HSE06, each moved as spin–orbit coupling moves r²SCAN's. The code is our DFT code, but for the crystal, the spin–orbit shifts and the glass's ε∞, which are VASP's.", "check_against_measurements": {"summary": "This method failed its check, against 20 barriers for holes by photoemission on MoS₂ and WS₂ of one or more layers. A change of insulator was 1.31 eV off (root mean square), where 0.5 was allowed and predicting no change gives 1.28. The values were 1.0 eV off, and the worst, one each of TiO₂ and ZnO, 2.5 eV. Three changes of channel on silica were 0.95 eV off, against 0.57. Six conduction edges by internal photoemission were from 0.4 eV too low to 1.4 eV too high. These figures are from before hydrogen was tethered to the anions in the melt. The channel's gap, which the barrier for electrons subtracts, is unchecked, as are the density, the permittivity and the bonds.", "properties": {}}, "caveats": ["The barriers rest on the dipoles of the film's faces, which the potential and the assumed amount of hydrogen set, and the standard errors leave that out. The potential feels no long-range field, and nothing keeps a film unpolarised. So a stack's barriers are for the film's middle, between faces whose own can differ by 2 eV. An insulator that is grown on a sheet may meet it quite differently, and its screening of the sheet's gap isn't included.", "A stack has a gap if r²SCAN gives it over 0.3 eV at its one k-point. The others are averaged in, and the mean is unsound if they are the majority.", "By our own rule, a cell is partly crystallised if its cations' strongest Bragg peak is over half a perfect crystal's. Glassy ones have 0.15 to 0.4 of it, and some lie between.", "The hybrid's gaps of these glasses can miss those of real films by about 2 eV either way. Silica's is 9.9 eV against a measured 8.9 (Afanas'ev and Stesmans, 2000).", "The quick quench leaves defects in some films, such as molecules of water, or silicon with under four anions."], "against_photoemission": "This very pair wasn't compared. In the check's Al₂O₃ on monolayer WS₂, the barrier for holes is 0.32 eV above one group's measured value. This design may miss by another amount.", "this_stack": {"electron_barrier_ev": 0.598, "hole_barrier_ev": 3.139, "r2scan_gap_at_one_k_point_ev": 2.302}, "mean_of_all_stacks": {"electron_barrier_ev": 0.627, "hole_barrier_ev": 3.11, "percent_with_a_gap": 100.0}, "partly_crystallised": false, "strongest_bragg_peak_of_the_cations": 0.176, "closest_pair_across_without_hydrogen": {"atoms": "S–O", "angstrom": 2.76}, "hydrogens_on_no_anion": 0, "oxygens_with_two_or_more_hydrogens": 0, "quench_ps": 14.7, "structure_from_learned_potential": {"lattice_angstrom": [[10.97, 0.0, 0.0], [-5.485, 9.5, 0.0], [0.0, 0.0, 25.697]], "sites_fractional": [["W", 0.1627, 0.6549, 0.0644], ["S", 0.8297, 0.3219, 0.0031], ["S", 0.8294, 0.32, 0.1249], ["W", 0.3296, 0.9881, 0.0633], ["S", 0.9943, 0.6517, 0.0045], ["S", 0.9959, 0.6561, 0.1252], ["W", 0.1636, 0.155, 0.0625], ["S", 0.8304, 0.8211, 0.0019], ["S", 0.8298, 0.8226, 0.123], ["W", 0.3299, 0.4877, 0.0638], ["S", 0.9966, 0.1557, 0.0018], ["S", 0.9974, 0.1555, 0.1228], ["W", 0.4966, 0.8223, 0.0636], ["S", 0.1638, 0.4899, 0.0031], ["S", 0.1639, 0.4886, 0.1248], ["W", 0.4962, 0.3213, 0.0628], ["S", 0.1629, 0.9864, 0.0025], ["S", 0.1623, 0.9885, 0.1239], ["W", 0.664, 0.6544, 0.063], ["S", 0.3301, 0.3227, 0.0018], ["S", 0.3294, 0.32, 0.1238], ["W", 0.8303, 0.9887, 0.0625], ["S", 0.4963, 0.6552, 0.003], ["S", 0.4988, 0.6559, 0.1239], ["W", 0.6631, 0.1548, 0.0635], ["S", 0.3287, 0.8205, 0.0032], ["S", 0.3308, 0.8231, 0.1247], ["W", 0.8287, 0.4868, 0.0647], ["S", 0.4967, 0.1539, 0.0023], ["S", 0.4958, 0.1556, 0.1234], ["W", 0.9959, 0.8207, 0.0633], ["S", 0.6646, 0.4882, 0.0025], ["S", 0.661, 0.4876, 0.1244], ["W", 0.9968, 0.3221, 0.0634], ["S", 0.6623, 0.988, 0.0024], ["S", 0.6643, 0.9886, 0.1238], ["O", 0.3495, 0.7042, 0.3403], ["Ga", 0.118, 0.163, 0.3344], ["O", 0.4268, 0.9745, 0.6464], ["O", 0.127, 0.2426, 0.3979], ["Al", 0.3561, 0.692, 0.5085], ["O", 0.2784, 0.3677, 0.3216], ["Ga", 0.8996, 0.3778, 0.7847], ["O", 0.4947, 0.9701, 0.8082], ["O", 0.8555, 0.9974, 0.2151], ["O", 0.2132, 0.507, 0.6638], ["O", 0.9205, 0.4553, 0.6406], ["O", 0.9981, 0.4706, 0.3538], ["O", 0.8691, 0.5238, 0.7512], ["Ga", 0.3298, 0.3732, 0.3977], ["Ga", 0.6112, 0.3864, 0.3139], ["Al", 0.3382, 0.2185, 0.7281], ["O", 0.7414, 0.3574, 0.4303], ["Ga", 0.7859, 0.4484, 0.6864], ["Al", 0.3374, 0.6295, 0.7106], ["O", 0.2068, 0.7512, 0.628], ["O", 0.705, 0.6088, 0.4294], ["O", 0.9898, 0.3676, 0.4648], ["Ga", 0.246, 0.8797, 0.6866], ["O", 0.026, 0.042, 0.7817], ["O", 0.8435, 0.177, 0.3873], ["O", 0.2985, 0.5057, 0.515], ["O", 0.1499, 0.0332, 0.8782], ["O", 0.7222, 0.6742, 0.2245], ["O", 0.4401, 0.7503, 0.5761], ["Al", 0.6145, 0.6046, 0.3667], ["Al", 0.6749, 0.0279, 0.7995], ["Al", 0.1521, 0.9196, 0.4032], ["Al", 0.5793, 0.2278, 0.5467], ["Al", 0.975, 0.2008, 0.4392], ["Al", 0.1188, 0.3787, 0.5136], ["O", 0.6284, 0.9938, 0.3108], ["O", 0.3687, 0.0684, 0.7293], ["O", 0.9975, 0.8428, 0.2671], ["Ga", 0.766, 0.9977, 0.3559], ["Al", 0.8424, 0.6588, 0.2641], ["O", 0.1237, 0.7764, 0.3582], ["Ga", 0.7035, 0.1654, 0.2728], ["O", 0.505, 0.687, 0.6836], ["O", 0.3309, 0.6694, 0.8364], ["O", 0.9367, 0.7753, 0.8231], ["O", 0.1603, 0.9925, 0.5295], ["Ga", 0.0624, 0.001, 0.7052], ["O", 0.7441, 0.9419, 0.835], ["Al", 0.0985, 0.8526, 0.8574], ["O", 0.8201, 0.1424, 0.6274], ["O", 0.1496, 0.145, 0.2596], ["O", 0.0793, 0.2091, 0.4971], ["O", 0.0456, 0.4754, 0.8252], ["Ga", 0.869, 0.3084, 0.5936], ["O", 0.1856, 0.0124, 0.6492], ["O", 0.7099, 0.2927, 0.3245], ["O", 0.713, 0.5469, 0.6597], ["Al", 0.5341, 0.6902, 0.6126], ["O", 0.303, 0.7619, 0.7327], ["Ga", 0.1574, 0.6345, 0.3783], ["O", 0.9207, 0.5601, 0.2496], ["Ga", 0.8549, 0.8894, 0.8058], ["O", 0.7819, 0.7616, 0.7482], ["O", 0.9142, 0.5873, 0.492], ["O", 0.9013, 0.9903, 0.6829], ["Al", 0.1537, 0.8882, 0.3035], ["Ga", 0.1654, 0.1605, 0.8258], ["Al", 0.5539, 0.4245, 0.6309], ["O", 0.054, 0.4211, 0.5693], ["Al", 0.9128, 0.7047, 0.7571], ["O", 0.2722, 0.7893, 0.5272], ["O", 0.1729, 0.5257, 0.2654], ["O", 0.4558, 0.7338, 0.2411], ["O", 0.7528, 0.2093, 0.7989], ["Al", 0.3438, 0.5533, 0.2921], ["O", 0.2672, 0.6592, 0.4348], ["O", 0.3168, 0.9129, 0.2756], ["O", 0.8076, 0.8001, 0.5084], ["O", 0.6902, 0.2495, 0.6971], ["O", 0.4697, 0.3182, 0.6865], ["Ga", 0.7034, 0.8413, 0.4623], ["O", 0.0044, 0.8644, 0.442], ["O", 0.655, 0.8204, 0.3873], ["O", 0.2673, 0.4835, 0.7569], ["O", 0.686, 0.9801, 0.7312], ["O", 0.3386, 0.2164, 0.7966], ["Al", 0.8564, 0.0001, 0.6182], ["O", 0.1066, 0.7621, 0.91], ["O", 0.9596, 0.2993, 0.7265], ["Al", 0.8591, 0.4127, 0.4847], ["O", 0.4476, 0.5651, 0.4004], ["O", 0.3899, 0.341, 0.4601], ["O", 0.7425, 0.5805, 0.323], ["Al", 0.2117, 0.499, 0.821], ["O", 0.485, 0.2919, 0.2626], ["Ga", 0.9927, 0.9939, 0.5032], ["Ga", 0.7023, 0.829, 0.6997], ["O", 0.1818, 0.2109, 0.7076], ["O", 0.1969, 0.3361, 0.8529], ["O", 0.383, 0.4816, 0.2295], ["Ga", 0.1398, 0.3512, 0.7091], ["O", 0.5769, 0.3678, 0.5151], ["Ga", 0.3997, 0.3936, 0.5307], ["Ga", 0.294, 0.9571, 0.5005], ["O", 0.519, 0.3887, 0.3739], ["Al", 0.4388, 0.7163, 0.4058], ["Ga", 0.3948, 0.072, 0.8081], ["O", 0.5153, 0.7868, 0.4701], ["Ga", 0.5079, 0.159, 0.6691], ["Al", 0.9723, 0.992, 0.2577], ["Al", 0.3713, 0.8691, 0.5878], ["O", 0.062, 0.8285, 0.7206], ["Ga", 0.33, 0.308, 0.2565], ["O", 0.8612, 0.0199, 0.4574], ["O", 0.9934, 0.0398, 0.5776], ["Al", 0.8272, 0.3286, 0.3775], ["Al", 0.3372, 0.8041, 0.8009], ["O", 0.9259, 0.0245, 0.3217], ["Ga", 0.7911, 0.1546, 0.7007], ["O", 0.703, 0.8366, 0.6234], ["O", 0.4139, 0.1273, 0.8781], ["Al", 0.864, 0.7018, 0.4684], ["O", 0.5511, 0.105, 0.2308], ["Al", 0.5568, 0.6431, 0.2384], ["O", 0.5811, 0.2808, 0.6102], ["Ga", 0.5906, 0.4058, 0.444], ["O", 0.5299, 0.6145, 0.3075], ["O", 0.175, 0.0262, 0.3468], ["O", 0.3111, 0.9818, 0.4326], ["Ga", 0.1103, 0.5617, 0.6219], ["O", 0.2339, 0.8848, 0.814], ["Al", 0.1768, 0.087, 0.5883], ["O", 0.3083, 0.2609, 0.5806], ["O", 0.5098, 0.5275, 0.5891], ["Ga", 0.9759, 0.4478, 0.2776], ["Ga", 0.4516, 0.8506, 0.2888], ["O", 0.4538, 0.046, 0.5441], ["O", 0.7637, 0.2822, 0.5352], ["O", 0.8896, 0.2616, 0.2596], ["H", 0.5281, 0.1812, 0.2313], ["H", 0.1913, 0.5442, 0.2285], ["H", 0.3817, 0.9965, 0.2545], ["H", 0.8734, 0.0932, 0.2143], ["H", 0.2546, 0.072, 0.8883], ["H", 0.1072, 0.6763, 0.9033], ["H", 0.4515, 0.0802, 0.8987], ["H", 0.2445, 0.3512, 0.886]]}, "structure_after_r2scan": {"lattice_angstrom": [[10.97, 0.0, 0.0], [-5.485, 9.5, 0.0], [0.0, 0.0, 25.697]], "sites_fractional": [["W", 0.1607, 0.6423, 0.0626], ["S", 0.8272, 0.3091, 0.0013], ["S", 0.827, 0.3071, 0.1237], ["W", 0.3269, 0.9746, 0.0618], ["S", 0.9913, 0.6382, 0.0025], ["S", 0.9936, 0.6426, 0.1238], ["W", 0.161, 0.142, 0.0613], ["S", 0.8281, 0.8085, 0.0], ["S", 0.8284, 0.8102, 0.1221], ["W", 0.3278, 0.4754, 0.0625], ["S", 0.9946, 0.1433, 0.0002], ["S", 0.9949, 0.1425, 0.1218], ["W", 0.4944, 0.8093, 0.0623], ["S", 0.1616, 0.4764, 0.0013], ["S", 0.1609, 0.4754, 0.1237], ["W", 0.4938, 0.309, 0.0613], ["S", 0.1607, 0.9745, 0.0009], ["S", 0.1603, 0.9753, 0.1229], ["W", 0.6622, 0.6423, 0.0617], ["S", 0.3271, 0.3097, 0.0004], ["S", 0.3269, 0.307, 0.1229], ["W", 0.8276, 0.9755, 0.0611], ["S", 0.4942, 0.6422, 0.0013], ["S", 0.4968, 0.6432, 0.123], ["W", 0.6607, 0.1416, 0.062], ["S", 0.3271, 0.8078, 0.0011], ["S", 0.3279, 0.8096, 0.1236], ["W", 0.8262, 0.474, 0.0632], ["S", 0.4942, 0.1414, 0.0009], ["S", 0.4932, 0.1428, 0.1221], ["W", 0.9938, 0.8081, 0.0617], ["S", 0.6621, 0.4754, 0.0008], ["S", 0.6589, 0.4746, 0.1233], ["W", 0.9943, 0.3094, 0.0619], ["S", 0.6597, 0.9751, 0.0006], ["S", 0.6617, 0.9757, 0.1229], ["O", 0.3501, 0.7049, 0.3408], ["Ga", 0.1165, 0.1629, 0.3346], ["O", 0.4274, 0.9799, 0.6463], ["O", 0.1268, 0.2414, 0.3986], ["Al", 0.3555, 0.695, 0.5083], ["O", 0.2785, 0.3692, 0.3222], ["Ga", 0.9035, 0.3854, 0.7849], ["O", 0.4974, 0.9779, 0.8073], ["O", 0.8452, 0.9865, 0.2169], ["O", 0.2144, 0.5139, 0.6641], ["O", 0.9208, 0.4617, 0.6403], ["O", 0.0011, 0.472, 0.3548], ["O", 0.872, 0.53, 0.7513], ["Ga", 0.3295, 0.374, 0.3978], ["Ga", 0.6094, 0.3832, 0.314], ["Al", 0.3396, 0.2271, 0.7276], ["O", 0.7427, 0.3591, 0.4305], ["Ga", 0.7872, 0.454, 0.6868], ["Al", 0.3384, 0.6353, 0.7112], ["O", 0.2067, 0.7562, 0.6281], ["O", 0.7059, 0.61, 0.4295], ["O", 0.9906, 0.3696, 0.4656], ["Ga", 0.2468, 0.8853, 0.6866], ["O", 0.0279, 0.0474, 0.7817], ["O", 0.8448, 0.1792, 0.3881], ["O", 0.2989, 0.5087, 0.5158], ["O", 0.1524, 0.0406, 0.878], ["O", 0.7208, 0.6695, 0.2249], ["O", 0.4396, 0.7537, 0.5769], ["Al", 0.6131, 0.6006, 0.3666], ["Al", 0.6767, 0.0325, 0.8001], ["Al", 0.1531, 0.9222, 0.4034], ["Al", 0.5801, 0.2318, 0.5469], ["Al", 0.9762, 0.2029, 0.4398], ["Al", 0.1194, 0.3812, 0.5143], ["O", 0.6279, 0.9946, 0.3118], ["O", 0.3709, 0.0771, 0.7288], ["O", 0.9945, 0.8416, 0.2685], ["Ga", 0.7655, 0.0001, 0.3564], ["Al", 0.8417, 0.6567, 0.2646], ["O", 0.1256, 0.778, 0.3593], ["Ga", 0.706, 0.166, 0.2732], ["O", 0.506, 0.691, 0.6842], ["O", 0.3368, 0.678, 0.835], ["O", 0.9397, 0.7815, 0.8235], ["O", 0.1598, 0.9942, 0.5306], ["Ga", 0.0633, 0.0058, 0.7056], ["O", 0.7464, 0.947, 0.8355], ["Al", 0.102, 0.8596, 0.8575], ["O", 0.8212, 0.1478, 0.6287], ["O", 0.1452, 0.145, 0.2599], ["O", 0.0823, 0.2128, 0.4974], ["O", 0.0503, 0.4855, 0.8247], ["Ga", 0.8691, 0.3129, 0.5945], ["O", 0.186, 0.0169, 0.6495], ["O", 0.7117, 0.2937, 0.3246], ["O", 0.7159, 0.5539, 0.66], ["Al", 0.5347, 0.6948, 0.6131], ["O", 0.3037, 0.768, 0.7326], ["Ga", 0.1614, 0.637, 0.3786], ["O", 0.9229, 0.5604, 0.2513], ["Ga", 0.8574, 0.8946, 0.8064], ["O", 0.784, 0.7671, 0.7487], ["O", 0.9148, 0.5892, 0.4925], ["O", 0.9019, 0.9939, 0.6833], ["Al", 0.1509, 0.8865, 0.3039], ["Ga", 0.1676, 0.1678, 0.8257], ["Al", 0.5577, 0.4313, 0.6308], ["O", 0.0545, 0.4238, 0.5701], ["Al", 0.9144, 0.7104, 0.7577], ["O", 0.2722, 0.7926, 0.5276], ["O", 0.175, 0.5266, 0.2653], ["O", 0.4554, 0.7321, 0.2425], ["O", 0.7586, 0.2144, 0.7978], ["Al", 0.3458, 0.5558, 0.292], ["O", 0.2712, 0.6639, 0.4357], ["O", 0.3134, 0.9101, 0.2759], ["O", 0.8086, 0.8018, 0.5088], ["O", 0.6903, 0.2552, 0.6977], ["O", 0.4707, 0.3261, 0.6859], ["Ga", 0.7046, 0.8447, 0.463], ["O", 0.0051, 0.8668, 0.4425], ["O", 0.654, 0.8248, 0.3888], ["O", 0.2687, 0.4881, 0.7569], ["O", 0.6871, 0.9844, 0.7317], ["O", 0.3384, 0.2237, 0.7957], ["Al", 0.8566, 0.0052, 0.6189], ["O", 0.112, 0.7688, 0.9094], ["O", 0.9616, 0.3072, 0.7261], ["Al", 0.8598, 0.4148, 0.485], ["O", 0.4485, 0.5662, 0.401], ["O", 0.3902, 0.344, 0.4606], ["O", 0.7414, 0.5777, 0.3235], ["Al", 0.2161, 0.5071, 0.8211], ["O", 0.4793, 0.2853, 0.2644], ["Ga", 0.9932, 0.996, 0.5041], ["Ga", 0.704, 0.8338, 0.7002], ["O", 0.1819, 0.2162, 0.7068], ["O", 0.1974, 0.3428, 0.8524], ["O", 0.3842, 0.4807, 0.2304], ["Ga", 0.1409, 0.3571, 0.709], ["O", 0.5798, 0.3727, 0.5154], ["Ga", 0.3993, 0.3975, 0.5308], ["Ga", 0.2936, 0.9601, 0.5012], ["O", 0.5191, 0.3891, 0.3744], ["Al", 0.4434, 0.7196, 0.4062], ["Ga", 0.398, 0.0806, 0.8076], ["O", 0.5167, 0.7883, 0.4715], ["Ga", 0.5083, 0.1644, 0.6692], ["Al", 0.9685, 0.9905, 0.2585], ["Al", 0.3714, 0.8726, 0.5882], ["O", 0.0632, 0.8337, 0.7208], ["Ga", 0.3271, 0.3062, 0.2569], ["O", 0.8613, 0.0236, 0.4596], ["O", 0.9939, 0.0445, 0.5782], ["Al", 0.8289, 0.3309, 0.3776], ["Al", 0.3395, 0.8126, 0.8008], ["O", 0.9243, 0.0233, 0.323], ["Ga", 0.7913, 0.1605, 0.7024], ["O", 0.7032, 0.8417, 0.6236], ["O", 0.4207, 0.14, 0.8764], ["Al", 0.8645, 0.7037, 0.4687], ["O", 0.5546, 0.103, 0.2308], ["Al", 0.5572, 0.6421, 0.2387], ["O", 0.5841, 0.2864, 0.6105], ["Ga", 0.5916, 0.408, 0.4443], ["O", 0.5311, 0.6156, 0.3081], ["O", 0.1747, 0.0264, 0.3468], ["O", 0.3121, 0.9864, 0.4334], ["Ga", 0.1109, 0.5669, 0.6219], ["O", 0.237, 0.8941, 0.8135], ["Al", 0.1769, 0.0909, 0.5887], ["O", 0.3098, 0.2635, 0.5802], ["O", 0.5113, 0.5325, 0.5893], ["Ga", 0.9786, 0.4476, 0.2781], ["Ga", 0.4525, 0.853, 0.2885], ["O", 0.4544, 0.0501, 0.5446], ["O", 0.7645, 0.2852, 0.5357], ["O", 0.8928, 0.2609, 0.2615], ["H", 0.5268, 0.1757, 0.2317], ["H", 0.1928, 0.5435, 0.2283], ["H", 0.3729, 0.9916, 0.2535], ["H", 0.8626, 0.0815, 0.2126], ["H", 0.2546, 0.0807, 0.8894], ["H", 0.1002, 0.6772, 0.9029], ["H", 0.4666, 0.1027, 0.8977], ["H", 0.2087, 0.3457, 0.8898]]}, "definitions": "The barrier for holes is the channel's valence edge less the insulator's, and that for electrons is the insulator's conduction edge less the channel's. By our own rule, the glass's valence edge passes over one filled level for every 20 anions, which in oxides usually puts it 0.2 to 0.7 eV under the highest, and with nitrogen can put it further. Its conduction edge passes over up to as many empty levels that are spread over fewer than ten atoms.", "run_times": ["r²SCAN and HSE06 on the channel in our DFT code, 2 runs (3 to 12 atoms): 22 to 28 s each on 16 vCPUs (AMD EPYC, Intel Xeon).", "melt, quench and vibrations of the glass with PET-MAD, 6 runs (125 atoms): 2,563 to 3,198 s each on 4 vCPUs (AMD EPYC).", "r²SCAN relaxation of the glass in our DFT code, 6 runs (125 atoms): 83 to 258 s each on 16 vCPUs (AMD EPYC).", "levels of the glass in our DFT code, once with HSE06 and twice with dielectric-dependent PBE0, 6 runs (125 atoms): 264 to 330 s each on 16 vCPUs (AMD EPYC).", "melt and quench of the film with PET-MAD, 16 runs (147 atoms): 2,239 to 4,071 s each on 4 vCPUs (AMD EPYC).", "relaxation of the sheet on the film with PET-MAD and D3, 16 runs (183 atoms): 421 to 1,337 s each on 4 vCPUs (AMD EPYC).", "r²SCAN+rVV10 relaxation of the stack in our DFT code, 16 runs (183 atoms): 69 to 133 s each on 16 vCPUs (AMD EPYC, Intel Xeon)."]}